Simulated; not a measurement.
{"formula": "SrTe2F11", "space_group": "Ibam", "property": "magnetic ground state among collinear orders", "method": {"name": "r²SCAN", "program": "dft", "known_error": "On insulators without a U in our tests, it told rightly whether a magnet has a net moment or is an antiferromagnet in 124 of 135, missed measured ordered moments by 0.4 μB on average, and gave an order to 9 of 22 that really have none. Its competing phases and elements may have used any of our builds. Put on one zero, their energies agreed within 0.13 meV per atom in nine of ten, but about one magnetic run in fifty ended in another state."}, "notes": ["The moments are spins alone, and a site's is that within a sphere whose radius is about 0.4 of its atom's shortest bond.", "A label such as F1 counts that element's sites, in the structure's order.", "The values with spin–orbit coupling rest on a further run, with no atom moved and the spins started along c. All the others leave it out."], "caution": "Some of these results are doubtful; see the notes after them.", "structure": {"cell": {"a": 8.895, "b": 10.086, "c": 10.804}, "sites": [["Sr", "4a", 0, 0, 0.25], ["Te", "8j", 0.1592, 0.3229, 0], ["F", "4d", 0.5, 0, 0], ["F", "8j", 0.1704, 0.7137, 0], ["F", "16k", 0.0944, 0.1955, 0.1319], ["F", "16k", 0.2239, 0.0789, 0.3749]], "relaxed_in": "r²SCAN", "starting_structure": "a calculated one from the Alexandria database"}, "values": {"magnetic_order": "antiferromagnetic", "kind_of_order_is_decided_in_this_method": true, "net_moment_μB_per_formula_unit": 0.0, "site_moments_μB": {"Te": [0.06, -0.06], "F1": [0.27, -0.27], "F3": [0.06, -0.06], "F4": [0.03, -0.03]}, "with_spin_orbit": {"sizes_of_spin_moments_μB": {"F": {"from": 0.02, "to": 0.28}}}, "without_it_on_the_same_k_points": {"sizes_of_spin_moments_μB": {"F": {"from": 0.02, "to": 0.27}}}, "list_of_orders": [{"order": "the ground state's order (spins opposed in all of the F1–F1 pairs at 5.40 Å and none at 6.72 Å)", "energy_meV_per_magnetic_atom": -1.4}, {"order": "spins opposed in none of the F1–F1 pairs at 5.40 Å and half at 6.72 Å", "energy_meV_per_magnetic_atom": -1.2}, {"order": "spins opposed in none of the F1–F1 pairs at 5.40 Å and all at 6.72 Å", "energy_meV_per_magnetic_atom": -1.2}, {"order": "spins opposed in all of the F1–F1 pairs at 5.40 Å and half at 6.72 Å", "energy_meV_per_magnetic_atom": -0.9}, {"order": "parallel spins", "energy_meV_per_magnetic_atom": 0}]}, "ground_state": {"method": "r²SCAN", "program": "dft", "energy_above_hull_meV_per_atom": 92}, "notes_on_the_results": {"notes": ["By their coarse meshes of k-points, the list's energies can be several meV off.", "Spins are opposed in all of the F1–F1 pairs at 5.40 Å and in none at 6.72 Å. The spins form alternating (001) layers, 5.4 Å apart.", "This is the lowest state found from eight collinear starts. The list's distances and energies, per magnetic atom, are from rougher runs with fewer k-points, on the structure relaxed from parallel spins. With the full k-points, and relaxed only where that promised a gain, this state lies 1.4 meV per magnetic atom below parallel spins. Relaxing this order promised next to no gain, so its structure is the one to which the parallel start relaxed. The list leaves out further states, from −0.8 up. The atoms that count as magnetic here are 1/11 of the F.", "Where a spin is spread over several atoms, as here, the gap in r²SCAN was typically about half of HSE06's in our tests.", "By the formula's charges, its Te has a partly filled s shell, so in the real crystal those ions may split into two valences, and have no moments. In our tests the lowest forms of BaBiO₃, SrBiO₃ and BiO₂ had two Bi sites and no moments."]}}